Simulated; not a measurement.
{"formula": "MgNb2C", "space_group": "P6_3/mmc", "property": "orbital make-up of the electronic states", "method": {"name": "r²SCAN, with Löwdin's projections of the states", "program": "our DFT code", "known_error": "In our tests on 61 crystals, our DFT code and VASP agreed within 0.05 eV on a centre and 1 point on a share nine times in ten, but another choice of orbitals often changes a share by 10 to 60% of itself, and typically moves a centre by 0.1 eV, or by 0.3 for an early metal's d and 0.7 for a metal's p."}, "notes": ["Our DFT code projects the states on free atoms' orbitals, made orthogonal by Löwdin's method, and our own script averages over energy, so counts and shares are approximate.", "A shell's centre is the mean energy of the middle 80% of its filled states, over all its element's atoms, and its marks are the means around their 10% and 90% points. Its count includes its share of the bonds, so a formally empty shell has one too.", "Energies are from the Fermi level, and states are counted down to −17 eV. A shell may have gaps between its marks, so its centre is a mean and needn't be a level. Weight in a distant band can pull a mark far out, and the centre too.", "Densities of states are of both spins, and are converged to about 5%, except beside narrow peaks and in dips. Those at the Fermi level are averaged over about 0.1 eV, so beside a steep edge they take in its tail.", "The rest of the states lies in shells that aren't named, such as most elements' outer s, or in no orbital, as between the atoms. Most metals' empty p shells aren't projected on, so their neighbours' counts and shares take in part of that weight."], "values": {"filled_shells": {"Nb 4d": {"electrons_per_atom": 4.2, "centre_eV": -2.55, "lower_mark_eV": -6.9, "upper_mark_eV": -0.4}, "C 2p": {"electrons_per_atom": 3.2, "centre_eV": -4.51, "lower_mark_eV": -5.7, "upper_mark_eV": -2.9}}, "states_at_the_fermi_level_per_eV_per_atom": 0.33, "mean_states_per_eV_per_atom_in_ranges_from_the_fermi_level": {"−1.5 to 0 eV": 0.69, "−0.3 to 0 eV": 0.57, "0 to 0.3 eV": 0.33, "0 to 1.5 eV": 0.48}, "shares_at_the_fermi_level_percent": {"Nb 4d": 83, "C 2p": 3, "the rest": 14}, "states_at_the_fermi_level_per_eV_per_atom_of_its_element": {"Nb 4d": 0.56, "C 2p": 0.041}}, "structure": {"cell": {"a": 3.146, "c": 14.947}, "sites": [["Mg", "2c", "1/3", "2/3", 0.25], ["Nb", "4f", "1/3", "2/3", 0.5806], ["C", "2a", 0, 0, 0]], "relaxed_in": "r²SCAN", "starting_structure": "a calculated one from the Alexandria database"}, "ground_state": {"method": "r²SCAN", "program": "our DFT code", "energy_above_hull_meV_per_atom": 98, "magnetic_order": "none"}, "notes_on_the_results": {"notes": ["Within 1.5 eV of the Fermi level the density of states, per eV and atom and averaged over about 0.1 eV, is highest (0.91) at −0.45 eV. It stays above half of that from −1.33 to −0.08 eV. Within 1.5 eV of the Fermi level it is lowest (0.27) at +0.10 eV."]}, "run_times": {"this_property": ["Our DFT code, r²SCAN single point with density of states (8 atoms, 507 k-points, 2,880-point k-mesh for the density of states): 20 s on 4 vCPUs (AMD EPYC)."]}}